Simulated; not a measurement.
{"formula": "MgNb4O10", "space_group": "P1", "property": "relaxed structure and formation energy", "method": {"name": "r²SCAN", "program": "dft", "known_error": "On oxides and halides in our tests, it missed measured formation enthalpies by 0.07 eV per atom and volumes by 1% on average. Its competing phases and elements may have used any of our builds. Put on one zero, their energies agreed within 0.13 meV per atom in nine of ten, but about one magnetic run in fifty ended in another state."}, "notes": ["A learned potential took the relaxation's first steps, and DFT finished it. No distortion of lower symmetry was looked for, except any that an order of spins or orbitals brings, so the crystal may be unstable against one.", "The hull is built from a list of measured and predicted phases of these elements, in the same method. Most of those were relaxed by a learned potential and then loosely by DFT, which in a few left the potential's cell as it was.", "In our tests the cohesive energies of 22 transition metals missed by 0.4 eV per atom on average, and a compound carries its elements' errors in proportion.", "A label such as Nb1 counts that element's sites, in the structure's order.", "The formation energy is relative to hcp Mg, bcc Nb and O₂ molecules.", "The relaxed crystal is itself among the listed phases, one from the Materials Project."], "caution": "Some of these results are doubtful; see the notes after them.", "values": {"formation_energy_eV_per_atom": -2.839, "energy_above_hull_meV_per_atom": 73, "cohesive_energy_eV_per_atom": 6.56, "band_gap_eV": 0.56, "gap_is_direct": false, "least_direct_gap_eV": 0.61, "density_g_per_cm3": 5.21, "volume_Å3_per_atom": 11.82, "magnetic_order": "none", "dimensions_of_bonding": 3, "is_polar": true, "nearest_neighbours_Å": {"Nb–O": 1.83, "Mg–O": 1.98}, "neighbours": {"Mg": "6 O (5 at 1.98 to 2.15 and 1 at 2.43 Å) [MgO₆ octahedron, uneven bonds, angles 71 to 111°]", "Nb1 and Nb2": "6 O at 1.90 to 2.18 Å and 1 Nb at 2.74 Å [NbO₆ octahedron, uneven bonds, angles 80 to 104°]", "Nb3": "6 O (4 at 1.83 to 1.99 and 2 at 2.25 to 2.33 Å) [NbO₆ octahedron, uneven bonds, angles 76 to 105°]", "Nb4": "6 O at 1.88 to 2.23 Å [NbO₆ octahedron, uneven bonds, angles 77 to 104°]", "O1 and O6": "3 Nb at 1.99 to 2.15 Å", "O2 and O8": "2 Nb (1 at 1.88 and 1 at 2.11 to 2.18 Å) and 1 Mg at 1.98 to 2.00 Å", "O3, O4 and O10": "2 Nb at 1.88 to 2.10 Å and 1 Mg at 1.99 to 2.15 Å", "O5": "2 Nb at 1.83 and 2.06 Å (153° apart)", "O7": "3 Nb (1 at 1.90, 1 at 2.23 and 1 at 2.33 Å) and 1 Mg at 2.43 Å", "O9": "3 Nb (1 at 1.95, 1 at 2.15 and 1 at 2.25 Å)"}, "shortest_distances_of_other_pairs_Å": {"Mg–Nb": 2.82}, "lowest_mixture_of_other_formulas": [{"formula": "MgNb2O6", "space_group": "Pbcn", "share_of_atoms": 0.6, "formation_energy_eV_per_atom": -2.993, "structure_is_from": "the Materials Project"}, {"formula": "NbO2", "space_group": "I4_1/a", "share_of_atoms": 0.4, "formation_energy_eV_per_atom": -2.793, "structure_is_from": "the Materials Project"}], "energy_above_that_mixture_meV_per_atom": 73}, "structure": {"cell": {"a": 5.039, "b": 5.611, "c": 6.912, "alpha": 76.69, "beta": 69.39, "gamma": 89.98}, "sites": [["Mg", "1a", 0, 0, 0], ["Nb", "1a", 0.1622, 0.4451, 0.622], ["Nb", "1a", 0.3569, 0.8457, 0.2815], ["Nb", "1a", 0.6344, 0.9206, 0.6842], ["Nb", "1a", 0.8945, 0.3805, 0.2152], ["O", "1a", 0.0092, 0.7988, 0.5482], ["O", "1a", 0.1009, 0.6856, 0.152], ["O", "1a", 0.1836, 0.1492, 0.1722], ["O", "1a", 0.3173, 0.1258, 0.7225], ["O", "1a", 0.4191, 0.6434, 0.7139], ["O", "1a", 0.5061, 0.4953, 0.3418], ["O", "1a", 0.6364, 0.0183, 0.3372], ["O", "1a", 0.6566, 0.893, 0.9549], ["O", "1a", 0.8968, 0.2857, 0.5336], ["O", "1a", 0.8963, 0.3755, 0.9439]], "relaxed_in": "r²SCAN", "before_relaxation": {"source": "a calculated one from the Materials Project", "space_group": "P1", "cell": {"a": 5.113, "b": 5.689, "c": 7.02, "alpha": 76.97, "beta": 69.22, "gamma": 89.94}, "sites": [["Mg", "1a", 0, 0, 0], ["Nb", "1a", 0.16, 0.4456, 0.623], ["Nb", "1a", 0.3555, 0.8482, 0.2804], ["Nb", "1a", 0.6349, 0.9244, 0.6834], ["Nb", "1a", 0.8921, 0.382, 0.2158], ["O", "1a", 0.0101, 0.8005, 0.5468], ["O", "1a", 0.0999, 0.6869, 0.1512], ["O", "1a", 0.1818, 0.1489, 0.1728], ["O", "1a", 0.316, 0.1304, 0.7233], ["O", "1a", 0.4168, 0.6494, 0.7124], ["O", "1a", 0.502, 0.4976, 0.3428], ["O", "1a", 0.6345, 0.0207, 0.3358], ["O", "1a", 0.6555, 0.8968, 0.9544], ["O", "1a", 0.8953, 0.2893, 0.5339], ["O", "1a", 0.8977, 0.378, 0.9433]]}}, "notes_on_the_results": {"notes": ["With a gap as narrow as this crystal's, r²SCAN can put the wrong valley lowest, as it does in Ge.", "Through its 6 O, Mg shares a face with 1 Nb, edges with 3 Nb, and corners with 4 Nb. Through its 6 O, each Nb shares a face with 0 to 1 Mg, edges with 0 to 2 Mg and 1 Nb, and corners with 0 to 3 Mg and 7 Nb (Nb–O–Nb 118 to 153°).", "Learned potentials relaxed some other structures of this formula and put them higher, and DFT didn't calculate them, so one may still be lower. The nearest are in space groups Pm and P-1, and are estimated to lie about 45 and 45 meV per atom higher.", "No lower state came from starting with parallel or opposed spins.", "The band gap is indirect, from a point near k = (0.38, 0.13, 0.53) to a point near k = (0.17, 0.13, −0.33). The least direct gap lies at a point near k = (0.17, 0.14, −0.35). Here k is in the reciprocal axes of the conventional cell.", "At its size, the gap in r²SCAN is typically 20 to 40% too narrow, by our tests, and can be under half the real one."]}, "run_times": {"relaxation_and_ground_state": ["The learned potential PET-MAD, first guess at the structure, which DFT may not use (15 atoms): 13 s on 4 vCPUs (AMD EPYC).", "r²SCAN single point, 2 runs (15 atoms): 12 s (80 k-points, light settings) and 23 s (48 k-points, spin-polarised) on 4 vCPUs (AMD EPYC).", "r²SCAN single point, 3 runs (15 atoms): from 9 s (80 k-points, spin-polarised, light settings) to 18 s (288 k-points) on 16 vCPUs (AMD EPYC), summing to 42 s.", "r²SCAN relaxation (15 atoms, 120 k-points, 8 steps): 19 s on 16 vCPUs (AMD EPYC).", "r²SCAN single point with band energies, 3 runs (15 atoms, 128 k-points): from 10 s (bands at 15 k-points) to 27 s (bands at 366 k-points) on 16 vCPUs (AMD EPYC), summing to 48 s.", "Together these used 32 vCPU-minutes."]}}